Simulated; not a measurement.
{"formula": "Cs2Ni(SO4)2·6H2O", "space_group": "P2_1/c", "property": "electric field gradients and quadrupole couplings", "method": {"name": "r²SCAN+U (U = 2.4 eV on Ni)", "program": "our DFT code", "known_error": "In our tests on 74 crystals, none a known magnet or with a U, 83 quadrupole couplings lay typically 10% from the measured ones, but small ones can be far off, and in four salts with nearly degenerate d orbitals Fe's Mössbauer splittings were mostly 1.6 to 3 times too large."}, "notes": ["The gradients are for atoms at rest. Vzz is the tensor's principal value of largest size. A coupling is the size of eQVzz/h, for the isotope's tabulated quadrupole moment Q (Stone, IAEA, INDC(NDS)-0833, 2021). A site's number counts its element's sites in the structure's order.", "The gradient at Ni is less sure than the known error says. In our repeats of gradients over 0.3 × 10²¹ V/m² that passed our other checks, our DFT code's and VASP's sizes differed by over a quarter at 17 of 48 sites of Ni and 12 of 44 of Ir, against 4% of all others.", "The gradients are those of the magnetic state, whose order, uneven filling of the orbitals or slight distortion can give a site a gradient or an asymmetry that the structure's symmetry forbids. Where it makes a site's atoms differ, the largest is given. An NQR line leaves out the hyperfine field of that order, which would split it.", "Our tests had no ²H. Where water or a CH₃, NH₃ or NH₄ group turns, a measured coupling is an average, and can be far smaller.", "The remaining notes are on the crystal's structure and ground state.", "In our tests on oxides of divalent Mn or Ni, the gap in r²SCAN with a U was mostly too narrow, by up to 1.8 eV.", "r²SCAN+U can choose the wrong magnetic order, or give one to a crystal that really has none."], "caution": "Some of these results are doubtful; see the notes after them.", "values": {"sites": {"Cs": {"Vzz_1e21_V_per_m2": 3.22, "asymmetry": 0.87, "isotope": "133Cs", "quadrupole_coupling_size_MHz": 0.267, "highest_NQR_line_MHz": 0.053}, "Ni": {"Vzz_1e21_V_per_m2": -2.32, "asymmetry": 0.64, "isotope": "61Ni", "quadrupole_coupling_size_MHz": 9.09, "highest_NQR_line_MHz": 4.85}, "H1": {"Vzz_1e21_V_per_m2": 3.3, "asymmetry": 0.11, "isotope": "2H", "quadrupole_coupling_size_MHz": 0.228, "highest_NQR_line_MHz": 0.178}, "H2": {"Vzz_1e21_V_per_m2": 3.3, "asymmetry": 0.12, "isotope": "2H", "quadrupole_coupling_size_MHz": 0.228, "highest_NQR_line_MHz": 0.178}, "H3": {"Vzz_1e21_V_per_m2": 3.42, "asymmetry": 0.12, "isotope": "2H", "quadrupole_coupling_size_MHz": 0.236, "highest_NQR_line_MHz": 0.184}, "H4": {"Vzz_1e21_V_per_m2": 3.27, "asymmetry": 0.12, "isotope": "2H", "quadrupole_coupling_size_MHz": 0.226, "highest_NQR_line_MHz": 0.176}, "H5": {"Vzz_1e21_V_per_m2": 3.22, "asymmetry": 0.13, "isotope": "2H", "quadrupole_coupling_size_MHz": 0.223, "highest_NQR_line_MHz": 0.174}, "H6": {"Vzz_1e21_V_per_m2": 3.44, "asymmetry": 0.11, "isotope": "2H", "quadrupole_coupling_size_MHz": 0.238, "highest_NQR_line_MHz": 0.185}, "S": {"Vzz_1e21_V_per_m2": -0.61, "asymmetry": 0.91, "isotope": "33S", "quadrupole_coupling_size_MHz": 1.03, "highest_NQR_line_MHz": 0.581}, "O1": {"Vzz_1e21_V_per_m2": -13.2, "asymmetry": 0.69, "Vzz_axis": "at 85° to the line to its nearest atom, an H", "isotope": "17O", "quadrupole_coupling_size_MHz": 8.18, "highest_NQR_line_MHz": 2.28}, "O2": {"Vzz_1e21_V_per_m2": 13.6, "asymmetry": 0.14, "Vzz_axis": "towards a neighbouring S", "isotope": "17O", "quadrupole_coupling_size_MHz": 8.44, "highest_NQR_line_MHz": 2.52}, "O3": {"Vzz_1e21_V_per_m2": -13.0, "asymmetry": 0.77, "Vzz_axis": "at 84° to the line to its nearest atom, an H", "isotope": "17O", "quadrupole_coupling_size_MHz": 8.03, "highest_NQR_line_MHz": 2.21}, "O4": {"Vzz_1e21_V_per_m2": 13.5, "asymmetry": 0.05, "Vzz_axis": "towards a neighbouring S", "isotope": "17O", "quadrupole_coupling_size_MHz": 8.38, "highest_NQR_line_MHz": 2.51}, "O5": {"Vzz_1e21_V_per_m2": -12.8, "asymmetry": 0.68, "Vzz_axis": "at 83° to the line to its nearest atom, an H", "isotope": "17O", "quadrupole_coupling_size_MHz": 7.93, "highest_NQR_line_MHz": 2.21}, "O6": {"Vzz_1e21_V_per_m2": 13.4, "asymmetry": 0.11, "Vzz_axis": "towards a neighbouring S", "isotope": "17O", "quadrupole_coupling_size_MHz": 8.29, "highest_NQR_line_MHz": 2.48}, "O7": {"Vzz_1e21_V_per_m2": 13.5, "asymmetry": 0.16, "Vzz_axis": "towards a neighbouring S", "isotope": "17O", "quadrupole_coupling_size_MHz": 8.37, "highest_NQR_line_MHz": 2.5}}}, "structure": {"cell": {"a": 6.362, "b": 12.742, "c": 9.227, "beta": 106.95}, "sites": [["Cs", "4e", 0.3545, 0.1452, 0.6304], ["Ni", "2a", 0, 0, 0], ["H", "4e", 0.015, 0.681, 0.6491], ["H", "4e", 0.0735, 0.5942, 0.7744], ["H", "4e", 0.0845, 0.1282, 0.2347], ["H", "4e", 0.3145, 0.0976, 0.2079], ["H", "4e", 0.3078, 0.6384, 0.5234], ["H", "4e", 0.333, 0.5581, 0.404], ["S", "4e", 0.2588, 0.6456, 0.1037], ["O", "4e", 0.0122, 0.1071, 0.8313], ["O", "4e", 0.0586, 0.6825, 0.1412], ["O", "4e", 0.158, 0.1112, 0.158], ["O", "4e", 0.1978, 0.5782, 0.9675], ["O", "4e", 0.2942, 0.563, 0.499], ["O", "4e", 0.3864, 0.7374, 0.0786], ["O", "4e", 0.3984, 0.5836, 0.2331]], "relaxed_in": "r²SCAN+U (U = 2.4 eV on Ni)", "starting_structure": "a measured one from the Crystallography Open Database"}, "ground_state": {"method": "r²SCAN+U", "program": "our DFT code", "energy_above_hull_meV_per_atom": 0, "magnetic_order": "ferromagnetic", "kind_of_order_is_decided_in_this_method": false}, "notes_on_the_results": {"notes": ["By Löwdin's projections, O2's p orbital along the axis of Vzz holds 1.44 electrons, and the two across it 1.79 each on average; O4's p orbital along the axis of Vzz holds 1.44 electrons, and the two across it 1.78 each on average; O7's p orbital along the axis of Vzz holds 1.44 electrons, and the two across it 1.78 each on average. These counts move charge from anions to cations, so they compare only between sites with like neighbours, and to about 0.03 electron. In our tests such counts followed large changes of a gradient, but not always those of about 10%.", "Where the asymmetry is near 1, Vzz's sign and axis say little.", "The remaining notes are on the crystal's structure and ground state.", "The magnetic order is undecided, since the lowest states are too close to rank with confidence."]}, "run_times": {"this_property": ["Our DFT code, r²SCAN+U single point with electric field gradients (62 atoms, 63 k-points, spin-polarised): 90 s on 16 vCPUs (AMD EPYC).", "Our DFT code, r²SCAN+U single point (62 atoms, 63 k-points, spin-polarised): 1.9 min on 16 vCPUs (AMD EPYC).", "Together these used 54 vCPU-minutes."]}}